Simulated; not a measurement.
{"formula": "BP", "space_group": "F-43m", "property": "the gap in a hybrid made for molecules, with unscreened exchange at long range", "method": {"name": "a long-range corrected hybrid, starting from the crystal as relaxed in r²SCAN", "program": "dft", "settings": {"hybrid": "CAM-B3LYP"}, "run_in": "CAM-B3LYP", "as_run": ["The DFT code calculated the crystal as relaxed in r²SCAN, with no atom moved, in CAM-B3LYP, which has 19% exact exchange at short range and 65% at long range, with parameters fitted to molecules."], "in_general": "CAM-B3LYP (Yanai et al., 2004) and LC-ωPBE (Vydrov and Scuseria, 2006) lack a crystal's screening. Spin–orbit coupling and zero-point motion are left out. Allowing for those, in our tests CAM-B3LYP's gaps were 1 to 3 eV too wide in semiconductors and main-group oxides, and LC-ωPBE's 4 to 5, reaching 5 and 7 with partly filled d shells. CAM-B3LYP was within about 1 eV in alkali halides and alkaline-earth fluorides. The DFT code gives the levels and the moments. Our own scripts find the band edges, taking levels between the k-mesh's points from a like hybrid of shorter range."}, "notes": ["The DFT code calculated the crystal as relaxed in r²SCAN, with no atom moved, in CAM-B3LYP, which has 19% exact exchange at short range and 65% at long range, with parameters fitted to molecules."], "values": {"band_gap_by_CAM-B3LYP_in_eV": 4.9}, "structure": {"cell": {"a": 4.537}, "sites": [["B", "4a", 0, 0, 0], ["P", "4c", 0.25, 0.25, 0.25]], "relaxed_in": "r²SCAN", "starting_structure": "a measured one from the Crystallography Open Database"}, "notes_on_the_results": {"notes": ["Band gap (CAM-B3LYP): 4.90 eV, indirect, from Γ to a point near k = (0.83, 0, 0). The least direct gap is 7.20 eV, at Γ. r²SCAN's own gap is 1.41 eV, and its least direct gap is 3.60 eV. Here k is in the reciprocal axes of the conventional cell."]}, "run_times": {"this_calculation": ["CAM-B3LYP single point (2 atoms, 9×9×9 k-mesh): 10 s on 16 vCPUs (Intel Xeon).", "The DFT code, double-range-separated hybrid single point with band energies (2 atoms, 9×9×9 k-mesh, bands at 3 k-points): 20 s on 16 vCPUs (AMD EPYC).", "Together these used 8.0 vCPU-minutes."]}}